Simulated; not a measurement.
{"formula": "GdTl3", "space_group": "Pm-3m", "property": "magnetic moments under pressure", "method": {"name": "r²SCAN, from cells of slightly less and more volume with the shape and atoms relaxed, at 0 K", "program": "dft", "known_error": "In our tests of r²SCAN on three strongly magnetic metals, the net moment's fall with pressure was within 12% of the measured one in two of them, but three times too small in YFe₂, and in 29 crystals whose d ln m/d ln V was 1 or more, another meta-GGA found no magnetic order in half, and typically differed by a factor of two in the rest."}, "notes": ["The values leave out spin–orbit coupling.", "The remaining notes are on the crystal's structure and ground state.", "r²SCAN can choose the wrong magnetic order in a metal."], "structure": {"cell": {"a": 4.749}, "sites": [["Gd", "1a", 0, 0, 0], ["Tl", "3c", 0, 0.5, 0.5]], "relaxed_in": "r²SCAN", "starting_structure": "a measured one from the Crystallography Open Database"}, "values": {"log_moment_slope_with_log_volume": 0.1, "hydrostatic_bulk_modulus_GPa": 53.3}, "ground_state": {"method": "r²SCAN", "program": "dft", "energy_above_hull_meV_per_atom": 0, "magnetic_order": "antiferromagnetic"}, "notes_on_the_results": {"notes": ["With 2% less and more volume (steps of 0.02 in ln V), and the shape and atoms relaxed, in the same magnetic order, the pressure changes by +1.12 and −1.01 GPa, which is a bulk modulus of 53.3 GPa.", "The integral of the spin density's size, which is 1.89 μB per atom, changes by −0.19% when squeezed and by +0.20% when stretched, so d ln m/d ln V is 0.10."]}, "run_times": {"this_property": ["r²SCAN relaxation in a fixed cell, 5 runs (8 atoms, 432 k-points, spin-polarised, 1 step): 10 to 15 s each on 16 vCPUs (AMD EPYC), summing to 65 s."]}}